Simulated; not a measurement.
{"formula": "FeAsO4", "space_group": "Imma", "property": "orbital make-up of the electronic states", "method": {"name": "r²SCAN+U (U = 2.5 eV on Fe), with Löwdin's projections of the states", "program": "our DFT code", "known_error": "In our tests on eleven compounds of Cr to Ni, VASP's U, which acts on other orbitals than our DFT code's, gave the d states 1 to 9 points more of the valence edge, in one made the lowest empty state another band's, and moved the d states' centre up by up to 0.4 eV and the anion's p down by up to 0.6 in the five where those were compared, while another choice of orbitals often changes a share by 10 to 60% of itself."}, "notes": ["Our DFT code projects the states on free atoms' orbitals, made orthogonal by Löwdin's method, and our own script averages over energy, so counts and shares are approximate.", "A shell's centre is the mean energy of the middle 80% of its filled states, over all its element's atoms, and its marks are the means around their 10% and 90% points. Its count includes its share of the bonds, so a formally empty shell has one too.", "What a shell has below the lowest energy that is counted, as in the 2s bands of N, O and F, is left out, so its count can be short.", "Energies are from the valence-band top, and states are counted down to −12 eV, or −17 for As 4s. A shell may have gaps between its marks, so its centre is a mean and needn't be a level. Weight in a distant band can pull a mark far out, and the centre too.", "The U lowers the filled states of the shell that it acts on and raises the empty ones, so these figures depend on its size.", "The shares of the highest filled and the lowest empty state are means over any states that are degenerate with them. Those within 0.3 eV can differ, since a flatter band nearby can outweigh that state.", "The rest of the states lies in shells that aren't named, such as most elements' outer s, or in no orbital, as between the atoms. Most metals' empty p shells aren't projected on, so their neighbours' counts and shares take in part of that weight.", "The remaining notes are on the crystal's structure and ground state.", "A real form can lie above another if it is made at high pressure or temperature. DFT can also misrank two forms, as r²SCAN puts rutile above anatase, and hcp Co above bcc.", "In our tests on oxides, the gap in r²SCAN with a U missed measured ones by 0.5 eV on average, and was about as often too wide as too narrow.", "r²SCAN+U can choose the wrong magnetic order, or give one to a crystal that really has none."], "structure": {"cell": {"a": 10.82, "b": 13.55, "c": 6.554}, "sites": [["Fe", "4a", 0, 0, 0], ["Fe", "8g", 0.25, 0.136, 0.25], ["As", "4e", 0, 0.25, 0.0692], ["As", "8g", 0.25, 0.5731, 0.25], ["O", "8h", 0, 0.1447, 0.9373], ["O", "8i", 0.1275, 0.25, 0.2245], ["O", "16j", 0.1361, 0.0156, 0.2093], ["O", "16j", 0.2185, 0.1395, 0.5449]], "relaxed_in": "r²SCAN+U (U = 2.5 eV on Fe)", "starting_structure": "a measured one from the Crystallography Open Database"}, "values": {"filled_shells": {"Fe 3d": {"electrons_per_atom": 5.6, "centre_eV": -5.77, "lower_mark_eV": -7.2, "upper_mark_eV": -1.9}, "As 4s": {"electrons_per_atom": 0.5, "centre_eV": -8.76, "lower_mark_eV": -9.3, "upper_mark_eV": -6.2}, "As 4p": {"electrons_per_atom": 1.2, "centre_eV": -4.78, "lower_mark_eV": -6.8, "upper_mark_eV": -2.1}, "O 2p": {"electrons_per_atom": 5.0, "centre_eV": -2.64, "lower_mark_eV": -6.4, "upper_mark_eV": -0.6}}, "shares_within_0.3_eV_of_the_valence_band_top_percent": {"O 2p": 87, "Fe 3d": 11, "the rest": 2}, "shares_within_0.3_eV_of_the_conduction_band_bottom_percent": {"Fe 3d": 91, "O 2p": 6, "As 4s": 1, "As 4p": 1, "the rest": 1}, "shares_of_the_highest_filled_state_percent": {"O 2p": 85, "Fe 3d": 13, "the rest": 2}, "shares_of_the_lowest_empty_state_percent": {"Fe 3d": 92, "O 2p": 3, "As 4s": 3, "the rest": 2}}, "ground_state": {"method": "r²SCAN+U", "program": "our DFT code", "energy_above_hull_meV_per_atom": 13, "magnetic_order": "antiferromagnetic"}, "notes_on_the_results": {"notes": ["The remaining notes are on the crystal's structure and ground state.", "The crystal lies 13 meV per atom above another structure of this formula, one from our own calculations in space group Pbcn."]}, "run_times": {"this_property": ["Our DFT code, r²SCAN+U single point with density of states (72 atoms, 36 k-points, 180-point k-mesh for the density of states, spin-polarised): 5.9 min on 16 vCPUs (AMD EPYC)."]}}